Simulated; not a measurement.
{"formula": "Rb3NdTm2Se6", "space_group": "C2/m", "property": "band gap", "method": {"name": "HSE06, without phonons or spin–orbit coupling", "program": "our DFT code", "known_error": "In our tests on six semiconductors with 4f electrons in the core, HSE06's gap was narrower than the measured one, mostly an edge of absorption, by 0.35 eV on average and by up to 0.6."}, "notes": ["HSE06's band edges were sought on its k-mesh, at points where the ground state's bands lie at or near their edges, and where its own levels pointed to a narrower gap. So a place that symmetry doesn't fix is usually taken from those bands, and is only rough.", "Real 4f levels can lie within the gap, and absorb light below it.", "Coordinates of k are in the reciprocal axes of the conventional cell.", "The remaining notes are on the crystal's structure and ground state.", "Nd and Tm are calculated as trivalent, with their 4f electrons held in the core, so those moments and levels are left out. Their PAW files are pslibrary's, regenerated with an added f projector that was set by agreement with VASP.", "Tm's empty 4f level may really lie below the conduction band, and narrow the gap."], "structure": {"cell": {"a": 7.278, "b": 12.607, "c": 8.261, "beta": 107.1}, "sites": [["Rb", "2a", 0, 0, 0], ["Rb", "4g", 0, 0.3363, 0], ["Nd", "2d", 0, 0.5, 0.5], ["Tm", "4h", 0, 0.167, 0.5], ["Se", "4i", 0.2206, 0, 0.6967], ["Se", "8j", 0.2385, 0.3275, 0.6979]], "relaxed_in": "r²SCAN+rVV10", "starting_structure": "a calculated one from the Alexandria database"}, "values": {"band_gap_eV": 2.71, "gap_type": "indirect", "valence_top_at": "Γ", "conduction_bottom_at": "zone-boundary point k = (0, 1, 0)", "least_direct_gap_eV": 3.21, "least_direct_gap_at": "near k = (0.5, 0.39, −0.47)"}, "ground_state": {"method": "r²SCAN+rVV10", "program": "our DFT code", "energy_above_hull_meV_per_atom": 5, "band_gap_eV": 2.23, "magnetic_order_without_4f_moments": "none"}, "run_times": {"this_property": ["Our DFT code, HSE06 single point with band energies (12 atoms, 30 k-points, bands at 5 k-points): 3.3 min on 16 vCPUs (Intel Xeon)."]}}